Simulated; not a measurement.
{"formula": "HfVO4", "space_group": "C2/m", "property": "shifts of the vibrations at Γ with pressure", "method": {"name": "harmonic modes at Γ, from force constants by displacements in r²SCAN+U, in cells with 2% less and more volume, with the shape and atoms relaxed, in the same magnetic order", "program": "The DFT code, with our own scripts for the modes and their slopes", "known_error": "We haven't tested a magnet's slopes against measurement, but in 14 insulators without moments, half of 62 measured slopes, all under 10 cm⁻¹ per GPa, were met within 0.4."}, "notes": ["A Grüneisen parameter is −d ln ν/d ln V, and a slope is that times the frequency over the bulk modulus, both at zero pressure and 0 K.", "In our tests, two codes' Grüneisen parameters differed by up to 0.15 for lines above 170 cm⁻¹, and mostly by up to 0.4 for those from 90 to 150, and none under 90 was compared. For a line near 90 cm⁻¹ that pressure softens fast, they were −5.9 and −4.4.", "Polar modes are taken at their transverse frequencies.", "The cell's angles change too, so the axes' changes needn't add up to the volume's.", "The values leave out spin–orbit coupling.", "The remaining notes are on the crystal's structure and ground state.", "r²SCAN+U can choose the wrong magnetic order, or give one to a crystal that really has none.", "A U can give moments to a compound with one d electron that really has none, as it does the metal SrVO₃, and VO₂, whose ions really pair."], "caution": "Some of these results are doubtful; see the notes after them.", "structure": {"cell": {"a": 12.716, "b": 3.86, "c": 6.651, "beta": 107.37}, "sites": [["Hf", "4i", 0.105, 0, 0.2097], ["V", "4i", 0.1952, 0, 0.7931], ["O", "4i", 0.0605, 0, 0.8788], ["O", "4i", 0.1287, 0, 0.5346], ["O", "4i", 0.265, 0, 0.1409], ["O", "4i", 0.3465, 0, 0.7681]], "relaxed_in": "r²SCAN+U (U = 1 eV on V)", "starting_structure": "a calculated one from the Alexandria database"}, "values": {"highest_mode_slope_cm-1_per_GPa": 4.9, "highest_mode_gruneisen_parameter": 0.8, "least_gruneisen_parameter_of_modes_from_50_cm-1": null, "modes": [{"frequency_cm-1": 85, "symmetry": "Bg", "allowed_in": "Raman", "gruneisen_parameter": -0.6, "slope_cm-1_per_GPa": -0.3, "kinetic_energy_and_motion": "Hf 88%"}, {"frequency_cm-1": 95, "symmetry": "Ag", "allowed_in": "Raman", "gruneisen_parameter": -0.1, "slope_cm-1_per_GPa": -0.1, "kinetic_energy_and_motion": "Hf 82%"}, {"frequency_cm-1": 130, "symmetry": "Ag", "allowed_in": "Raman", "gruneisen_parameter": null, "slope_cm-1_per_GPa": null, "kinetic_energy_and_motion": "O 48%, Hf 41%"}, {"frequency_cm-1": 159, "symmetry": "Bg", "allowed_in": "Raman", "gruneisen_parameter": -1.0, "slope_cm-1_per_GPa": -1.1, "kinetic_energy_and_motion": "O 56%, V 39%"}, {"frequency_cm-1": 167, "symmetry": "Au", "allowed_in": "infrared", "gruneisen_parameter": 0.0, "slope_cm-1_per_GPa": 0.0, "kinetic_energy_and_motion": "V 38%, O 32%, Hf 31%"}, {"frequency_cm-1": 181, "symmetry": "Ag", "allowed_in": "Raman", "gruneisen_parameter": null, "slope_cm-1_per_GPa": null, "kinetic_energy_and_motion": "O 43%, Hf 32%, V 25%"}, {"frequency_cm-1": 187, "symmetry": "Bu", "allowed_in": "infrared", "gruneisen_parameter": -0.25, "slope_cm-1_per_GPa": -0.3, "kinetic_energy_and_motion": "O 52%, Hf 27%, V 22%"}, {"frequency_cm-1": 207, "symmetry": "Bg", "allowed_in": "Raman", "gruneisen_parameter": -2.38, "slope_cm-1_per_GPa": -3.4, "kinetic_energy_and_motion": "O 99%"}, {"frequency_cm-1": 217, "symmetry": "Au", "allowed_in": "infrared", "gruneisen_parameter": -1.7, "slope_cm-1_per_GPa": -2.5, "kinetic_energy_and_motion": "O 80%, V 18%"}, {"frequency_cm-1": 253, "symmetry": "Bu", "allowed_in": "infrared", "gruneisen_parameter": -1.06, "slope_cm-1_per_GPa": -1.8, "kinetic_energy_and_motion": "O 75%, Hf 18%"}, {"frequency_cm-1": 259, "symmetry": "Bg", "allowed_in": "Raman", "gruneisen_parameter": -0.33, "slope_cm-1_per_GPa": -0.6, "kinetic_energy_and_motion": "V 53%, O 45%"}, {"frequency_cm-1": 265, "symmetry": "Ag", "allowed_in": "Raman", "gruneisen_parameter": 0.41, "slope_cm-1_per_GPa": 0.7, "kinetic_energy_and_motion": "O 68%, V 25%"}, {"frequency_cm-1": 281, "symmetry": "Bu", "allowed_in": "infrared", "gruneisen_parameter": 2.72, "slope_cm-1_per_GPa": 5.2, "kinetic_energy_and_motion": "O 77%"}, {"frequency_cm-1": 283, "symmetry": "Au", "allowed_in": "infrared", "gruneisen_parameter": -1.1, "slope_cm-1_per_GPa": -2.1, "kinetic_energy_and_motion": "O 81%, V 18%"}, {"frequency_cm-1": 306, "symmetry": "Ag", "allowed_in": "Raman", "gruneisen_parameter": 2.31, "slope_cm-1_per_GPa": 4.8, "kinetic_energy_and_motion": "V 39%, O 37%, Hf 24%"}, {"frequency_cm-1": 308, "symmetry": "Bu", "allowed_in": "infrared", "gruneisen_parameter": 0.71, "slope_cm-1_per_GPa": 1.5, "kinetic_energy_and_motion": "O 64%, V 24%"}, {"frequency_cm-1": 360, "symmetry": "Ag", "allowed_in": "Raman", "gruneisen_parameter": 1.39, "slope_cm-1_per_GPa": 3.4, "kinetic_energy_and_motion": "O 63%, V 27%"}, {"frequency_cm-1": 377, "symmetry": "Bu", "allowed_in": "infrared", "gruneisen_parameter": 0.84, "slope_cm-1_per_GPa": 2.2, "kinetic_energy_and_motion": "O 54%, V 39%"}, {"frequency_cm-1": 410, "symmetry": "Au", "allowed_in": "infrared", "gruneisen_parameter": 3.35, "slope_cm-1_per_GPa": 9.3, "kinetic_energy_and_motion": "O 89%"}, {"frequency_cm-1": 410, "symmetry": "Ag", "allowed_in": "Raman", "gruneisen_parameter": 1.07, "slope_cm-1_per_GPa": 3.0, "kinetic_energy_and_motion": "O 87%"}, {"frequency_cm-1": 454, "symmetry": "Bu", "allowed_in": "infrared", "gruneisen_parameter": 1.19, "slope_cm-1_per_GPa": 3.7, "kinetic_energy_and_motion": "O 69%, V 31%"}, {"frequency_cm-1": 455, "symmetry": "Ag", "allowed_in": "Raman", "gruneisen_parameter": 0.21, "slope_cm-1_per_GPa": 0.7, "kinetic_energy_and_motion": "O 82%, V 18%"}, {"frequency_cm-1": 495, "symmetry": "Bu", "allowed_in": "infrared", "gruneisen_parameter": 1.34, "slope_cm-1_per_GPa": 4.5, "kinetic_energy_and_motion": "O 91%"}, {"frequency_cm-1": 501, "symmetry": "Ag", "allowed_in": "Raman", "gruneisen_parameter": 1.03, "slope_cm-1_per_GPa": 3.5, "kinetic_energy_and_motion": "O 96%; stretches V–O"}, {"frequency_cm-1": 515, "symmetry": "Bg", "allowed_in": "Raman", "gruneisen_parameter": 2.37, "slope_cm-1_per_GPa": 8.3, "kinetic_energy_and_motion": "O 96%"}, {"frequency_cm-1": 521, "symmetry": "Bu", "allowed_in": "infrared", "gruneisen_parameter": 0.93, "slope_cm-1_per_GPa": 3.3, "kinetic_energy_and_motion": "O 90%"}, {"frequency_cm-1": 541, "symmetry": "Ag", "allowed_in": "Raman", "gruneisen_parameter": 1.2, "slope_cm-1_per_GPa": 4.4, "kinetic_energy_and_motion": "O 93%"}, {"frequency_cm-1": 647, "symmetry": "Au", "allowed_in": "infrared", "gruneisen_parameter": 1.53, "slope_cm-1_per_GPa": 6.8, "kinetic_energy_and_motion": "O 97%"}, {"frequency_cm-1": 659, "symmetry": "Bg", "allowed_in": "Raman", "gruneisen_parameter": 1.43, "slope_cm-1_per_GPa": 6.4, "kinetic_energy_and_motion": "O 97%"}, {"frequency_cm-1": 676, "symmetry": "Bu", "allowed_in": "infrared", "gruneisen_parameter": 1.15, "slope_cm-1_per_GPa": 5.3, "kinetic_energy_and_motion": "O 98%"}, {"frequency_cm-1": 700, "symmetry": "Ag", "allowed_in": "Raman", "gruneisen_parameter": 1.5, "slope_cm-1_per_GPa": 7.1, "kinetic_energy_and_motion": "O 94%; stretches V–O"}, {"frequency_cm-1": 881, "symmetry": "Bu", "allowed_in": "infrared", "gruneisen_parameter": 0.78, "slope_cm-1_per_GPa": 4.7, "kinetic_energy_and_motion": "O 87%; stretches V–O"}, {"frequency_cm-1": 900, "symmetry": "Ag", "allowed_in": "Raman", "gruneisen_parameter": 0.8, "slope_cm-1_per_GPa": 4.9, "kinetic_energy_and_motion": "O 84%, V 16%; stretches V–O"}], "bulk_modulus_GPa": 147, "percent_change_of_axes_for_1_percent_of_volume": {"a": 0.25, "b": 0.42, "c": 0.19}}, "ground_state": {"method": "r²SCAN+U", "program": "dft", "energy_above_hull_meV_per_atom": 48, "magnetic_order": "ferromagnetic", "kind_of_order_is_decided_in_this_method": false}, "notes_on_the_results": {"notes": ["The lines at 130 and 181 cm⁻¹ move too unevenly on the two sides to have a single slope. Squeezing and stretching give Grüneisen parameters of −0.40 and −1.67 at 130 cm⁻¹; 0.46 and −0.43 at 181 cm⁻¹. Any other figure for such a line is the mean of the two sides', and counts as no value.", "A separate calculation of its harmonic spectrum, by frozen waves, found no imaginary mode at its own wavevectors.", "The remaining notes are on the crystal's structure and ground state.", "The magnetic order is undecided, since the lowest states are too close to rank with confidence.", "The gap depends on the order: in r²SCAN+U and on the same k-points, another state, with opposed spins and no net moment, has a gap that is 0.19 eV wider."]}, "run_times": {"this_property": ["r²SCAN+U relaxation in a fixed cell, 9 runs (12 atoms, 240 k-points, spin-polarised): from 13 s (2 steps) to 49 s (7 steps) on 16 vCPUs (AMD EPYC), summing to 4.6 min.", "r²SCAN+U finite-difference Γ-point phonons with their ground state, 3 runs (12 atoms, 144 k-points, spin-polarised): 3.9 to 4.4 min each on 16 vCPUs (AMD EPYC), summing to 13 min.", "Together these used 4.6 vCPU-hours."]}}